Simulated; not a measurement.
{"formula": "Na7Fe3O8", "space_group": "P-1", "property": "magnetocrystalline anisotropy and orbital moments", "method": {"name": "r²SCAN with spin–orbit coupling, in the projected form, by second variation, without the spins' canting", "program": "dft", "known_error": "On insulators with first-row d³ or high-spin d⁵ ions in our tests, it missed the measured anisotropy by up to 0.35 meV per magnetic atom. On eight of those in the DFT code, second variation missed by up to 0.13 meV, which was half of that crystal's measured value, and gave the wrong sign for one with a tiny anisotropy. r²SCAN has no unique form for spins that can tilt. On 60 random magnets with small cells, in the DFT code but with older PAW data and coarser k-meshes, the spin–orbit part in its multicollinear form, which we trust less, differed from the projected form's by a median of 21%, and had the other sign for 6."}, "notes": ["The anisotropy is for 0 K, and includes the dipolar energy. We haven't tested the orbital moments against measurements.", "The remaining notes are on the crystal's structure and ground state.", "In our tests on oxides, the gap in r²SCAN with a U missed measured ones by 0.5 eV on average, and was about as often too wide as too narrow.", "r²SCAN+U can choose the wrong magnetic order, or give one to a crystal that really has none."], "values": {"anisotropy_constant_MJ_per_m3": 0.055, "anisotropy_energy_meV_per_magnetic_atom": 0.028, "easy_axis": "[0.11 1 0.22]", "hard_axis": "[1 −0.81 0.62]", "direction_is_clear_of_the_known_error": false, "orbital_moments_μB": {"spins along [0.11 1 0.22]": {"Fe1": 0.016, "Fe2": 0.017, "Fe3": 0.017, "O1": 0.003, "O2": 0.003, "O3": 0.003, "O4": 0.003}, "spins along [1 0.07 −0.44]": {"Fe1": 0.016, "Fe2": 0.017, "Fe3": 0.015, "O1": -0.001, "O2": 0.002, "O3": 0.003, "O4": -0.001}}}, "structure": {"cell": {"a": 5.92, "b": 8.257, "c": 11.312, "alpha": 68.72, "beta": 78.6, "gamma": 70.65}, "sites": [["Na", "2i", 0.0037, 0.4377, 0.2811], ["Na", "2i", 0.0431, 0.9361, 0.7776], ["Na", "2i", 0.122, 0.6414, 0.4343], ["Na", "2i", 0.1923, 0.1367, 0.9541], ["Na", "2i", 0.2226, 0.0681, 0.4719], ["Na", "2i", 0.2304, 0.5458, 0.9508], ["Na", "2i", 0.3724, 0.2208, 0.6652], ["Fe", "2i", 0.3148, 0.7393, 0.1481], ["Fe", "2i", 0.4416, 0.154, 0.153], ["Fe", "2i", 0.4553, 0.6887, 0.6384], ["O", "2i", 0.009, 0.7517, 0.2279], ["O", "2i", 0.1427, 0.3105, 0.1153], ["O", "2i", 0.1745, 0.782, 0.5592], ["O", "2i", 0.2614, 0.3442, 0.4645], ["O", "2i", 0.2974, 0.7952, 0.9702], ["O", "2i", 0.4049, 0.9333, 0.1572], ["O", "2i", 0.4424, 0.4699, 0.7759], ["O", "2i", 0.4513, 0.8917, 0.6892]], "relaxed_in": "r²SCAN+U (U = 2.5 eV on Fe)", "starting_structure": "a measured one from the Crystallography Open Database"}, "ground_state": {"method": "r²SCAN+U", "program": "dft", "energy_above_hull_meV_per_atom": 1, "magnetic_order": "antiferromagnetic"}, "notes_on_the_results": {"notes": ["In the calculated order, spins are opposed in all of the Fe2–Fe3 pairs at 3.31 Å and in all of the Fe1–Fe2 pairs at 3.34 Å. An element's sites are numbered as they come in the structure. The real crystal's pattern can be another.", "Spin–orbit coupling is added to the collinear state by second variation. In r²SCAN the spin moments within atomic spheres are Fe1 ±3.52, Fe2 ±3.51, Fe3 ±3.54, O1 ±0.24, O2 ±0.24, O3 ±0.23, O4 ±0.24, O7 ±0.03, O8 ±0.04 μB. This calculation leaves out the U, so its moments and gap differ from the ground state's. Without spin–orbit coupling, and on a rough k-mesh, the gap is about 2.3 eV.", "The easiest direction comes out as [0.11 1 0.22]. Spins along [1 0.07 −0.44] cost 0.0275 meV per magnetic atom more, and along [1 −0.81 0.62], the hardest, 0.0450. The barrier between the first two is K = 0.055 MJ/m³. K is less than semilocal functionals usually miss by in an insulator, so which direction is easier isn't settled.", "In meV per magnetic atom, the energy along [1 0.07 −0.44] less that along [0.11 1 0.22] is made of +0.056 from spin–orbit coupling in second variation and −0.029 from the dipolar fields between the atoms (without a sample's shape). Half the change in each element's spin–orbit energy is Na −0.001, Fe +0.039, O +0.016. That splits what two elements cause together equally between them, and would add up to the first part if second order were exact.", "Orbital moments are means over a site's atoms, projected on orthogonalised (Löwdin) atomic orbitals, in second variation, and positive where parallel to the atom's spin.", "The dipolar part is summed over the spin density of the run without spin–orbit coupling. It leaves out each atom's field on itself, taking an atom to be all the points that lie nearest to it. With touching spheres as the atoms, it would be −0.023 meV per magnetic atom, in place of −0.029.", "In its projected form, r²SCAN sees the spin density only along the direction that is being tested, so a tilt of the spins away from that direction has no exchange field. Symmetry lets the spins cant when they lie along some of these directions. The projected form leaves out the energy of that canting, which can exceed the whole anisotropy, and reverse its sign. Second variation in the multicollinear form, which includes canting but can also give an ion a false anisotropy, above all one of spin ½, would make the whole energy along [1 0.07 −0.44] less that along [0.11 1 0.22] +0.0341 meV per magnetic atom, in place of +0.0275.", "The finest k-mesh has 96 points, with a smearing of 0.05 eV. The directions are compared by their free energies at that smearing. The PAW data and the cutoff, of 594 eV, are the defaults of the DFT code."]}, "run_times": {"this_property": ["r²SCAN single point (72 atoms, 12 k-points, spin-polarised): 23 s on 16 vCPUs (Intel Xeon).", "NumPy and SciPy, dipolar sum over the spin density: 38 s on 16 vCPUs (Intel Xeon).", "r²SCAN single point with force-theorem magnetic anisotropy, continued from the converged state, 3 runs (72 atoms, 12 k-points, spin-polarised): from 3.2 min to 12 min (96-point k-mesh for the non-self-consistent bands) on 16 vCPUs (Intel Xeon), summing to 24 min.", "Together these used 6.7 vCPU-hours."]}}